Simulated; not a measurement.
{"formula": "InV3O9", "space_group": "C2/c", "property": "band gap under pressure", "method": {"name": "r²SCAN, from cells of slightly less and more volume with the shape and atoms relaxed, at 0 K", "program": "dft", "known_error": "In our tests of r²SCAN on nine mostly stiff crystals without moments, the gap's dE/d ln V was on average 1.0 eV from the measured one and its dE/dP 7 meV per GPa, though a soft crystal's error per GPa can be many times that."}, "notes": ["The remaining notes are on the crystal's structure and ground state.", "In our tests on thirteen oxides of pentavalent V, the gap in r²SCAN was from 13% narrower than the measured one to 30% wider, and more often wider."], "caution": "Some of these results are doubtful; see the notes after them.", "structure": {"cell": {"a": 14.443, "b": 7.193, "c": 10.341, "beta": 125.92}, "sites": [["In", "4c", 0.25, 0.25, 0], ["V", "4e", 0, 0.4651, 0.25], ["V", "8f", 0.1159, 0.1016, 0.1773], ["O", "4a", 0, 0, 0], ["O", "8f", 0.0692, 0.3217, 0.193], ["O", "8f", 0.0967, 0.4039, 0.9025], ["O", "8f", 0.1534, 0.0296, 0.8324], ["O", "8f", 0.2252, 0.1266, 0.1666]], "relaxed_in": "r²SCAN", "starting_structure": "a calculated one from the Alexandria database"}, "values": {"gap_slope_with_pressure_meV_per_GPa": -2.9, "gap_slope_with_log_volume_eV": 0.09, "least_direct_gap_slope_with_log_volume_eV": -0.59, "hydrostatic_bulk_modulus_GPa": 31.3}, "ground_state": {"method": "r²SCAN", "program": "dft", "energy_above_hull_meV_per_atom": 0, "band_gap_eV": 3.06, "magnetic_order": "none"}, "notes_on_the_results": {"notes": ["With 2% less and more volume (steps of 0.02 in ln V), and the shape and atoms relaxed, the pressure changes by +0.63 and −0.63 GPa, which is a bulk modulus of 31.3 GPa. Each 1% of volume changes a by 0.44%, b by 0.13% and c by 0.47%, and the angles too.", "The r²SCAN gap changes by −3 meV when squeezed and by 0 meV when stretched, so dE/d ln V is 0.09 eV and dE/dP is −2.9 meV per GPa. The two sides differ, so that slope is rough.", "The least direct gap changes by +11 meV when squeezed and by −13 meV when stretched, so its dE/d ln V is −0.59 eV and its dE/dP is 18.9 meV per GPa.", "A slope of under 1 eV in the volume is within the method's error, so even its sign is unsure."]}, "run_times": {"this_property": ["r²SCAN relaxation in a fixed cell, 7 runs (26 atoms, 96 k-points): from 22 s (4 steps) to 1.7 min (5 steps) on 16 vCPUs, summing to 4.6 min.", "r²SCAN single point with band energies, 3 runs (26 atoms): from 10 s (30 k-points, bands at 36 k-points) to 13 s (24 k-points, bands at 52 k-points) on 16 vCPUs (AMD EPYC), summing to 33 s.", "Together these used 82 vCPU-minutes."]}}